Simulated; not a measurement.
{"formula": "TiNiPt3", "space_group": "C2/m", "property": "Bader charges", "method": {"name": "r²SCAN, with Bader's analysis of the density", "program": "our DFT code", "known_error": "In our tests on over 100 crystals, our DFT code's and VASP's mean charges of an element differed by 0.01 e in the median, and by about 0.3 e at most, in perchlorates, where our DFT code's match a calculation with all the electrons."}, "notes": ["Sites are numbered by element in the order of the structure's list, and are given only where an element's atoms differ by 0.05 e or more.", "A Bader charge is not an oxidation state: in a salt it's usually smaller, and in an alloy it also counts how the atoms share the space.", "Our own script averages the atoms' charges, and gives any maximum of the density on a bond between two like atoms of a non-metal or metalloid to those atoms.", "Electrons between the atoms, as in an electride, count as an atom's unless the density has a maximum there.", "The values leave out spin–orbit coupling.", "The remaining notes are on the crystal's structure and ground state.", "r²SCAN can give a metal moments that are too large, or that the real one lacks, and can choose the wrong order."], "structure": {"cell": {"a": 13.907, "b": 3.837, "c": 5.447, "beta": 99.78}, "sites": [["Ti", "4i", 0.1064, 0, 0.0555], ["Ni", "4i", 0.3013, 0, 0.6517], ["Pt", "4i", 0.1101, 0, 0.5453], ["Pt", "4i", 0.2967, 0, 0.155], ["Pt", "4i", 0.4954, 0, 0.7519]], "relaxed_in": "r²SCAN", "starting_structure": "a calculated one from the Alexandria database"}, "values": {"mean_charges_e": {"Ti": 1.63, "Ni": 0.26, "Pt": -0.63}, "charges_of_unlike_sites_e": {"Pt1": -0.49, "Pt2": -0.66, "Pt3": -0.74}, "mean_basin_volumes_Å3": {"Ti": 8.8, "Ni": 10.6, "Pt": 17.4}}, "ground_state": {"method": "r²SCAN", "program": "our DFT code", "energy_above_hull_meV_per_atom": 74, "magnetic_order": "ferromagnetic"}, "run_times": {"this_property": ["Our DFT code, r²SCAN single point with Bader charges (10 atoms, 960 k-points, spin-polarised): 1.9 min on 16 vCPUs (Intel Xeon)."]}}